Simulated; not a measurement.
{"material": "amorphous Sb₅₂Se₂₁Te₁₄S₁₃", "nominal_atomic_percent": {"S": 13.0, "Sb": 52.0, "Se": 21.0, "Te": 14.0}, "how_its_cells_were_made": "A learned potential (a NEP) cooled 6 melts of about 100 atoms (starting temperature 1200 K) at 0.7 K/ps, under 0.3 GPa, and another, PET-MAD, annealed them. VASP, in r²SCAN+rVV10 without spin, then relaxed each glass's atoms and volume at 0 K. The melts were cooled under a load, which was chosen to bring six trial glasses near their measured densities. So fast a quench leaves more disorder than a real glass has, and the composition may really crystallise or unmix.", "remarks": ["Some of these results are doubtful; see the notes after them."], "cell": "Number 5 of 5. One cell's values scatter about the glass's.", "atoms_in_the_cell": {"S": 13, "Sb": 52, "Se": 21, "Te": 14}, "structure": {"method": "A learned potential's quench, last relaxed in r²SCAN+rVV10 by our DFT code.", "cubic_cell_side_angstrom": 14.766, "positions_angstrom": {"S": [[11.87, 3.53, 9.27], [4.66, 13.78, 14.47], [6.47, 9.73, 2.88], [10.67, 4.84, 0.73], [1.02, 6.41, 5.42], [13.57, 10.39, 9.44], [1.1, 5.76, 1.98], [14.55, 2.07, 7.5], [10.84, 7.08, 8.16], [14.06, 2.47, 0.72], [0.62, 13.34, 11.03], [7.06, 10.75, 6.08], [0.45, 8.39, 14.59]], "Sb": [[3.09, 14.14, 1.61], [9.42, 11.68, 12.64], [2.71, 1.16, 5.42], [14.44, 4.05, 11.17], [2.49, 8.34, 13.14], [6.45, 10.52, 0.55], [13.22, 12.23, 11.05], [6.94, 2.5, 10.89], [1.57, 12.1, 4.89], [6.07, 2.22, 7.02], [11.45, 8.86, 14.71], [1.8, 0.73, 8.13], [7.25, 8.08, 13.83], [3.43, 0.8, 11.8], [5.16, 6.65, 6.77], [12.84, 7.26, 6.69], [1.14, 10.35, 8.55], [12.2, 10.74, 3.1], [8.84, 8.98, 6.3], [5.04, 14.4, 6.05], [13.33, 0.2, 6.57], [14.49, 6.46, 9.01], [12.23, 1.97, 13.88], [8.95, 14.34, 6.36], [9.65, 8.77, 12.44], [6.59, 12.01, 12.02], [2.55, 11.86, 10.65], [0.79, 4.41, 3.95], [5.37, 1.36, 14.02], [10.89, 12.32, 7.31], [1.29, 1.88, 14.12], [6.76, 2.19, 2.65], [10.42, 2.43, 10.92], [8.01, 8.66, 9.07], [7.78, 6.38, 5.61], [12.69, 6.26, 0.44], [13.69, 9.52, 13.02], [1.91, 7.72, 3.49], [10.87, 1.74, 6.14], [3.49, 5.16, 11.55], [10.53, 5.21, 3.18], [4.81, 11.15, 4.02], [3.67, 3.89, 4.12], [4.33, 5.52, 0.9], [7.34, 12.65, 9.34], [9.08, 13.31, 3.68], [12.69, 7.84, 10.84], [3.8, 4.09, 6.93], [9.34, 0.85, 1.93], [5.85, 10.42, 8.23], [10.35, 4.6, 7.64], [13.64, 14.07, 1.5]], "Se": [[12.42, 6.9, 3.15], [2.97, 2.27, 1.23], [0.84, 14.69, 4.11], [1.03, 13.95, 14.66], [0.98, 13.11, 7.5], [8.77, 4.24, 11.7], [9.7, 11.17, 9.29], [7.52, 0.61, 12.63], [7.01, 5.13, 1.35], [4.0, 8.1, 0.53], [13.87, 11.47, 1.27], [12.01, 14.14, 14.22], [2.89, 2.91, 10.34], [8.7, 1.59, 9.17], [2.32, 10.92, 13.06], [12.41, 4.76, 6.05], [7.61, 2.92, 4.99], [13.84, 1.56, 11.87], [5.4, 4.68, 13.14], [4.29, 6.48, 3.59], [11.75, 13.19, 3.85]], "Te": [[6.78, 6.02, 8.98], [8.97, 11.76, 0.64], [5.95, 14.27, 3.37], [1.29, 4.98, 13.36], [8.04, 7.0, 2.76], [5.8, 9.22, 11.69], [2.14, 7.77, 9.37], [12.0, 14.24, 9.08], [5.05, 0.01, 9.57], [2.71, 11.21, 2.07], [3.26, 9.48, 5.71], [14.17, 10.26, 5.09], [11.44, 2.04, 3.37], [12.16, 5.37, 12.31]]}}, "density": {"method": "The volume that VASP's r²SCAN+rVV10 gave after the learned potential's quench.", "known_error": "It was about 4% under the measured density in 32 chalcogenide glasses and films.", "g_per_cm3": 5.26}, "thermal_conductivity": {"method": "Calculated by the harmonic theory of Allen and Feldman, in r²SCAN+rVV10 without spin, by our plane-wave PAW DFT code. That relaxed the cell's atoms again at its volume, to 0.003 eV/Å, and found its force constants by perturbation theory, at 300 eV and Γ. They were interpolated to 4×4×4 wavevectors, with the long-ranged forces of the Born charges. A mode's diffusivity sums its couplings to the others by the heat flux, and we gave that sum's delta function a Gaussian's standard deviation of 0.34 meV, which is four spacings of the lower half of the modes. The modes have Bose–Einstein statistics, and the structure is frozen at every temperature. Anharmonicity, the long free paths of sound waves, any electrons' heat and a film's interfaces are left out.", "known_error": "It usually reads low, and it failed its check on changes. For about 35 chalcogenide glasses and films at room temperature, it gave a median of about 0.75 of the measured value, and 0.6 to 1.15 for eight in ten. Most bulk selenides read about 0.7, as did Ge₂Sb₂Te₅, the best-measured film, while one laboratory's films and two Te-rich glasses mostly read high. It followed the changes among bulk Ge–Ga–Se glasses, but among like tellurides it did worse than assuming none. Other temperatures are unchecked, and many such glasses soften or crystallise below 600 K.", "at_300_k_w_per_m_k": 0.141, "along_x_y_and_z_at_300_k_w_per_m_k": [0.141, 0.14, 0.142], "by_temperature_w_per_m_k": {"100 K": 0.13, "150 K": 0.136, "200 K": 0.139, "250 K": 0.14, "300 K": 0.141, "400 K": 0.141, "500 K": 0.142, "600 K": 0.142}}, "dielectric_response": {"method": "Perturbation theory in r²SCAN+rVV10 by our DFT code, on one shifted k-point, with the ions' part from the harmonic modes at Γ. One soft mode can dominate that part in a cell.", "known_error": "These weren't checked against measurements, and defect levels in a quenched cell's gap can inflate them. In 99 chalcogenide cells the electronic constant was a median 6% above that of a method in VASP, and the static one 9%. In this cell, the program warned that the k-points may be too few for this response.", "electronic_dielectric_constant": 13.8, "static_dielectric_constant": 30.2, "mean_born_charges_e": {"S": -2.24, "Sb": 2.08, "Se": -2.45, "Te": -1.97}}, "notes_on_the_results": {"remarks": ["1 of the 6 melts ended with crystallites or stacked layers, and is left out."]}, "run_times": ["r²SCAN+rVV10 relaxation, perturbation theory with a field and Allen–Feldman sums in our DFT code (100 atoms): 1,235 s on 16 vCPUs (AMD EPYC)."]}